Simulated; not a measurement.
{"formula": "C10H14O4Pd", "space_group": "P2_1/c", "property": "Bader charges", "method": {"name": "r²SCAN+rVV10, with Bader's analysis of the density", "program": "our DFT code", "known_error": "In our tests on over 100 crystals, our DFT code's and VASP's mean charges of an element differed by 0.01 e in the median, and by about 0.3 e at most, in perchlorates, where our DFT code's match a calculation with all the electrons."}, "notes": ["Sites are numbered by element in the order of the structure's list, and are given only where an element's atoms differ by 0.05 e or more.", "A Bader charge is not an oxidation state: in a salt it's usually smaller, and in an alloy it also counts how the atoms share the space.", "Our own script averages the atoms' charges, and gives any maximum of the density on a bond between two like atoms of a non-metal or metalloid to those atoms.", "The remaining notes are on the crystal's structure and ground state.", "In a crystal of molecules, the gap in r²SCAN+rVV10 was typically 35 to 45% narrower than by G₀W₀ in our tests."], "values": {"mean_charges_e": {"Pd": 0.97, "H": 0.05, "C": 0.28, "O": -1.14}, "charges_of_unlike_sites_e": {"C1": -0.04, "C2": 0.76, "C3": 0.77, "C4": -0.04, "C5": -0.05}, "mean_basin_volumes_Å3": {"Pd": 18.2, "H": 6.3, "C": 9.0, "O": 14.6}}, "structure": {"cell": {"a": 9.61, "b": 5.382, "c": 12.665, "beta": 129.17}, "sites": [["Pd", "2a", 0, 0, 0], ["H", "4e", 0.0552, 0.1592, 0.7152], ["H", "4e", 0.2903, 0.5043, 0.8759], ["H", "4e", 0.2629, 0.7411, 0.9581], ["H", "4e", 0.3749, 0.1934, 0.7574], ["H", "4e", 0.4101, 0.013, 0.5544], ["H", "4e", 0.3821, 0.0764, 0.8908], ["H", "4e", 0.4902, 0.5883, 0.3378], ["C", "4e", 0.0427, 0.5111, 0.1642], ["C", "4e", 0.1315, 0.101, 0.4328], ["C", "4e", 0.2014, 0.6125, 0.2], ["C", "4e", 0.2837, 0.542, 0.9576], ["C", "4e", 0.3738, 0.0226, 0.8038], ["O", "4e", 0.177, 0.2023, 0.0044], ["O", "4e", 0.2148, 0.6917, 0.6501]], "relaxed_in": "r²SCAN+rVV10", "starting_structure": "a measured one from the Crystallography Open Database"}, "ground_state": {"method": "r²SCAN+rVV10", "program": "our DFT code", "energy_above_hull_meV_per_atom": 179, "magnetic_order": "none"}, "notes_on_the_results": {"notes": ["The remaining notes are on the crystal's structure and ground state.", "Its volume ends 5% smaller and its cell's c ends 7% shorter than in the measured structure from which it began. The calculation leaves out thermal and zero-point expansion."]}, "run_times": {"this_property": ["Our DFT code, r²SCAN+rVV10 single point with Bader charges (58 atoms, 80 k-points): 16 s on 16 vCPUs (AMD EPYC)."]}}